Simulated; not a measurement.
{"formula": "Mg14CoVO16", "space_group": "P4/mmm", "property": "magnetic ordering temperature, exchange couplings and magnons", "method": {"name": "r²SCAN linear response, with a classical Monte Carlo", "program": "The DFT code and UppASD 6.0.2", "known_error": "On insulators it came within a fifth of the measured ordering temperature for 10 of 16 in our first test, but within a quarter for only 3 of 11 in a second, where it gave 0.5 to 5 times the measured one."}, "notes": ["The spins are turned slightly, with all the electrons free to relax, and the energy is mapped on E = −Σ J e·e over pairs of unit vectors, so a positive J favours parallel spins.", "The magnons are from linear spin-wave theory without anisotropy.", "The response is on a k-mesh of 48 points, with 652 empty bands and a smearing of 0.05 eV.", "The response leaves out the U with which the crystal was relaxed.", "The Curie–Weiss temperature is much rougher than an ordering temperature, and can have the wrong sign where couplings compete.", "A coupling's neighbours are the number of such pairs that an atom of its first site has, on average.", "With the same couplings, quantum spins S would have mean-field and Curie–Weiss temperatures (S + 1)/S times as large as these classical ones.", "The remaining notes are on the crystal's structure and ground state.", "In our tests on oxides, the gap in r²SCAN with a U missed measured ones by 0.5 eV on average, and was about as often too wide as too narrow.", "r²SCAN+U can choose the wrong magnetic order, or give one to a crystal that really has none."], "caution": "Some of these results are doubtful; see the notes after them.", "values": {"neel_temperature_K": 66, "mean_field_temperature_K": 195, "curie_weiss_temperature_K": -184, "model_keeps_the_order": true, "magnon_bandwidth_meV": 36, "fastest_magnon_speed_km_per_s": 21, "slowest_magnon_speed_km_per_s": 5.5, "mean_spins_with_what_they_induce_μB": {"Co": 2.91, "V": 2.93}, "chief_couplings": [{"pair": "Co–Co", "distance_Å": 4.22, "neighbours": 2, "spins": "opposed", "J_meV": -20.0}, {"pair": "V–V", "distance_Å": 4.22, "neighbours": 2, "spins": "opposed", "J_meV": -24.6}, {"pair": "Co–V", "distance_Å": 5.96, "neighbours": 4, "spins": "opposed", "J_meV": -0.8}]}, "structure": {"cell": {"a": 8.435, "c": 4.219}, "sites": [["Mg", "2e", 0, 0.5, 0.5], ["Mg", "4k", 0.2494, 0.2494, 0.5], ["Mg", "4l", 0.2498, 0, 0], ["Mg", "4n", 0.249, 0.5, 0], ["Co", "1b", 0, 0, 0.5], ["V", "1d", 0.5, 0.5, 0.5], ["O", "1a", 0, 0, 0], ["O", "1c", 0.5, 0.5, 0], ["O", "2f", 0, 0.5, 0], ["O", "4j", 0.2499, 0.2499, 0], ["O", "4m", 0.2525, 0, 0.5], ["O", "4o", 0.2453, 0.5, 0.5]], "relaxed_in": "r²SCAN+U (U = 2.3 eV on Co and 1 eV on V)", "starting_structure": "a calculated one from the Materials Project"}, "ground_state": {"method": "r²SCAN+U", "program": "dft", "energy_above_hull_meV_per_atom": 35, "magnetic_order": "antiferromagnetic"}, "notes_on_the_results": {"notes": ["In this calculation it is an insulator, with a gap of 0.20 eV. That is judged on a k-mesh, between whose points so narrow a gap may close.", "All of one atom's couplings add up to: Co +44.7, V +52.5 meV. In such a sum each counts as positive where it favours this order. The model fades them out between 7 and 14 Å, and each sum is of the faded ones, though the chief couplings are given whole. In the model, parallel spins lie 48 meV per spin above this order, with the structure held.", "In the model this order is stable against every small turn, so no spiral, canting or other order lies lower.", "The remaining notes are on the crystal's structure and ground state.", "The lowest calculated mixture of competing phases rests on the fitted energy of Co, with which that metal's compounds are usually off by 0.1 eV for each of its atoms, and seldom by over 0.3. Alloys and other metal-rich compounds of Co are left out in r²SCAN+U, and one of them might lower the mixture."]}, "run_times": {"this_property": ["r²SCAN single point (64 atoms, 32 k-points, spin-polarised, light settings): 4.2 min on 16 vCPUs (Intel Xeon).", "r²SCAN single point with exchange couplings (64 atoms, 48 k-points, spin-polarised): 65 min on 32 vCPUs (Intel Xeon).", "UppASD, classical Heisenberg Monte Carlo temperature scan with the model's ground state and spin waves (4 spins and 180 couplings per cell, supercells of some thousands of spins): 29 s on 16 vCPUs (AMD EPYC).", "Together these used 36 vCPU-hours."]}}